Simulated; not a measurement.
{"subject": "Segregation of W in place of Ti to the (131) twin boundary of TiSi2 (C54)", "series": ["Guests in place of Ti at the (131) twin boundary of TiSi2 (C54), in which the guest changes", "W in place of Ti at the grain boundaries of TiSi2 (C54), in which the boundary changes"], "method": "Plane-wave PAW r²SCAN, at a cutoff of 360 eV, with no spin–orbit coupling, zero-point energy or entropy. The periodic cell has 144 sites and one guest for every 0.73 nm² of the boundary, 8.3 Å from its images. Its size is fixed, and its second boundary, whose atoms are held, is 13.7 Å away. The learned potential PET-MAD proposed forms at the boundary from 48 starts. r²SCAN relaxed 7 of those forms, mostly the likeliest to be lowest. The perfect crystal, in a cell of 96 sites, was searched likewise. Throughout, the perfect crystal included, the guest replaces one Ti atom. It may prefer another sort of site, which isn't compared here. A guest beside a vacancy wasn't tried, and a large one may lie lower there. Relaxations ran to 0.015 eV/Å, looser than the program's default, on 5 k-points with a Gaussian smearing of 0.25 eV. Each energy is a single point on 27 k-points, at a smearing of 0.15 eV, with a search for lower electronic states, extrapolated to no smearing. In those the program solves a few k-points and interpolates to the rest, which isn't its default, and the search's trials take a coarser mesh. The other cells' meshes are about as dense. The other methods are such single points on r²SCAN's lowest structures, scaled to their own volume of TiSi2: PBEsol (330 eV, lengths × 0.996) and RPBE (330 eV, lengths × 1.0114). Neighbours are an element's atoms up to 1.25 times as far as its nearest. A segregation energy is a form's energy less that of the guest's lowest form in the perfect crystal, so a negative one means that the boundary binds it. Whether the guest would dissolve or precipitate isn't tested.", "known_errors": "In our tests on 6 cases in conducting compounds, twice the area moved the lowest segregation energy by 0.03 eV on average (3% of the mean size, and at most 0.05 eV), and the change in the work of separation by 0.02 eV on average (2% of the mean size, and at most 0.03 eV). Harder searches on other potentials found a form over 0.05 eV lower, in the bulk or at the boundary, in 1 of 20 random cases, and on the faces in 1 of 20. The wider cells were of NiAl, RuAl and TiN, the searches were in those, ZrN and TaN, and neither had a silicide or an antisite.", "lab_check": "Too few measurements could be compared to pass or fail our segregation energies in conducting compounds. Against the only one, a loosely measured free energy in NiAl, r²SCAN bound the guest too strongly, by 438% of the measured size.", "clean_boundary": {"method": "r²SCAN", "crystal": "C54", "disorientation_deg": 66.71, "energy_J_m2": 0.543, "excess_volume_A": -0.03, "work_of_separation_J_m2": 3.09, "roomiest_hole_radius_A": 1.89, "roomiest_hole_radius_in_the_bulk_A": 1.74, "repeat_in_coincidence_cells": 1, "found_by": "A search of 1,175 trials on interatomic potentials, ranked by the learned PET-MAD, varied the grains' slide, the boundary's number of atoms and its repeat, at the crystal's composition. r²SCAN relaxed the lowest candidates, and this is the lowest of those that ended soundly, or the simplest that ties with it."}, "in_the_perfect_crystal": [{"form": "in place of Ti", "r²SCAN": {"site_without_the_guest": {"neighbours": "10 Si at a mean 2.67 Å and 4 Ti at a mean 3.19 Å", "Voronoi_volume_A3": 14.0}, "guest_to_neighbours_A": {"Si": [2.56, 2.56, 2.56, 2.56, 2.75, 2.75, 2.75, 2.75, 2.77, 2.78], "Ti": [3.18, 3.19, 3.19, 3.19]}, "guest_Voronoi_volume_A3": 14.1, "largest_move_of_the_host_A": 0.04, "guest_Bader_charge_e": 0.14}}], "at_the_boundary": [{"form": "in place of Ti, 0.4 Å from the plane", "such_places_per_nm2": 2.74, "r²SCAN": {"site_without_the_guest": {"neighbours": "10 Si at a mean 2.65 Å and 4 Ti at a mean 3.20 Å", "Voronoi_volume_A3": 14.0}, "guest_to_neighbours_A": {"Si": [2.55, 2.58, 2.6, 2.61, 2.65, 2.66, 2.67, 2.69, 2.75, 2.82], "Ti": [3.15, 3.18, 3.24, 3.29]}, "guest_Voronoi_volume_A3": 14.1, "largest_move_of_the_host_A": 0.07, "guest_Bader_charge_e": 0.16, "segregation_energy_eV": 0.09}}, {"form": "in place of Ti, 3.2 Å from the plane", "such_places_per_nm2": 2.74, "r²SCAN": {"site_without_the_guest": {"neighbours": "10 Si at a mean 2.66 Å and 4 Ti at a mean 3.20 Å", "Voronoi_volume_A3": 14.0}, "guest_to_neighbours_A": {"Si": [2.55, 2.55, 2.57, 2.57, 2.64, 2.71, 2.76, 2.77, 2.78, 2.81], "Ti": [3.15, 3.2, 3.21, 3.22]}, "guest_Voronoi_volume_A3": 14.1, "largest_move_of_the_host_A": 0.04, "guest_Bader_charge_e": 0.16, "segregation_energy_eV": 0.2}}, {"form": "in place of Ti, 1.3 Å from the plane", "such_places_per_nm2": 2.74, "r²SCAN": {"site_without_the_guest": {"neighbours": "9 Si at a mean 2.62 Å and 5 Ti at a mean 3.17 Å", "Voronoi_volume_A3": 14.0}, "guest_to_neighbours_A": {"Si": [2.52, 2.55, 2.56, 2.56, 2.63, 2.63, 2.7, 2.71, 2.77], "Ti": [3.15, 3.15, 3.16, 3.17, 3.23]}, "guest_Voronoi_volume_A3": 14.1, "largest_move_of_the_host_A": 0.05, "guest_Bader_charge_e": 0.12, "segregation_energy_eV": 0.24}}, {"form": "in place of Ti, 3.6 Å from the plane (the tightest site)", "such_places_per_nm2": 2.74, "r²SCAN": {"site_without_the_guest": {"neighbours": "10 Si at a mean 2.66 Å and 4 Ti at a mean 3.22 Å", "Voronoi_volume_A3": 13.9}, "guest_to_neighbours_A": {"Si": [2.56, 2.56, 2.57, 2.58, 2.61, 2.68, 2.74, 2.78, 2.78, 2.81], "Ti": [3.2, 3.2, 3.22, 3.26]}, "guest_Voronoi_volume_A3": 14.0, "largest_move_of_the_host_A": 0.05, "guest_Bader_charge_e": 0.13, "segregation_energy_eV": 0.28}}, {"form": "in place of Ti, 1.0 Å from the plane", "such_places_per_nm2": 2.74, "r²SCAN": {"site_without_the_guest": {"neighbours": "9 Si at a mean 2.63 Å and 5 Ti at a mean 3.28 Å", "Voronoi_volume_A3": 14.2}, "guest_to_neighbours_A": {"Si": [2.54, 2.54, 2.56, 2.58, 2.61, 2.66, 2.66, 2.67, 2.7], "Ti": [3.05, 3.16, 3.18, 3.29, 3.73]}, "guest_Voronoi_volume_A3": 13.9, "largest_move_of_the_host_A": 0.21, "guest_Bader_charge_e": 0.05, "segregation_energy_eV": 0.28}}, {"form": "in place of Ti, 2.6 Å from the plane", "such_places_per_nm2": 2.74, "r²SCAN": {"site_without_the_guest": {"neighbours": "10 Si at a mean 2.67 Å and 4 Ti at a mean 3.19 Å", "Voronoi_volume_A3": 14.1}, "guest_to_neighbours_A": {"Si": [2.53, 2.56, 2.57, 2.57, 2.71, 2.72, 2.75, 2.76, 2.78, 2.82], "Ti": [3.11, 3.2, 3.21, 3.22]}, "guest_Voronoi_volume_A3": 14.1, "largest_move_of_the_host_A": 0.05, "guest_Bader_charge_e": 0.16, "segregation_energy_eV": 0.32}}, {"form": "in place of Ti, 1.8 Å from the plane (the roomiest site)", "such_places_per_nm2": 2.74, "r²SCAN": {"site_without_the_guest": {"neighbours": "10 Si at a mean 2.68 Å and 4 Ti at a mean 3.33 Å", "Voronoi_volume_A3": 14.3}, "guest_to_neighbours_A": {"Si": [2.49, 2.52, 2.53, 2.65, 2.68, 2.69, 2.71, 2.73, 2.74, 2.84], "Ti": [3.05, 3.14, 3.16]}, "guest_Voronoi_volume_A3": 13.9, "largest_move_of_the_host_A": 0.27, "guest_Bader_charge_e": 0.11, "segregation_energy_eV": 0.54}}], "lowest_form": {"segregation_energy_eV": {"r²SCAN": 0.09, "PBEsol": 0.1, "RPBE": 0.08}, "agreement": "The methods agree on the sign. In r²SCAN, PBEsol and RPBE the guest prefers the bulk. They span 0.02 eV, or 20% of the largest."}, "cohesion": {"method": "The cell is parted at the weakest cut that was found for the clean boundary (others may be as weak) by 13 Å of vacuum, with a dipole correction, and relaxed. The change in the work of separation is the guest's energy on the faces less that in its lowest form at the boundary (Rice and Wang's measure), so a positive one strengthens it and a negative one embrittles it. This is ideal brittle parting, with no plasticity, and it matters only as far as the guest gathers there. r²SCAN relaxed 4 of the potential's forms on the faces.", "lab_check": "Too few measurements could be compared to pass or fail our changes to cohesion in conducting compounds. r²SCAN had the right sign for 0 of 2 guests that mechanical tests find to strengthen NiAl's boundaries, or for 2 of 2 with the guest left where the cut finds it. No other compound was checked.", "with_the_guest_in_its_lowest_form_on_or_just_under_either_face": {"form": "in place of Ti, 2.3 Å beneath the outermost plane of a face that ends in Si and Ti", "r²SCAN": {"site_without_the_guest": {"neighbours": "10 Si at a mean 2.65 Å and 4 Ti at a mean 3.19 Å", "Voronoi_volume_A3": 13.8}, "guest_to_neighbours_A": {"Si": [2.54, 2.55, 2.57, 2.58, 2.69, 2.71, 2.72, 2.72, 2.73, 2.74], "Ti": [3.14, 3.15, 3.2, 3.21]}, "guest_Voronoi_volume_A3": 13.9, "largest_move_of_the_host_A": 0.11, "guest_Bader_charge_e": 0.13, "change_in_work_function_eV": -0.06, "segregation_energy_eV": -0.02}, "change_in_work_of_separation_eV_per_guest": {"r²SCAN": -0.11, "PBEsol": -0.08, "RPBE": -0.11}, "at_this_coverage": {"r²SCAN": {"J_m2": -0.02, "percent_of_the_clean_work": -0.8}}, "agreement": "The methods agree on the sign. In r²SCAN, PBEsol and RPBE it lowers the work of separation of the boundary. They span 0.03 eV, or 27% of the largest."}, "with_the_guest_left_where_that_cut_finds_it": {"form": "in place of Ti, 0.3 Å beneath the outermost plane of a face that ends in Si and Ti, though open to the vacuum", "r²SCAN": {"site_without_the_guest": {"neighbours": "7 Si at a mean 2.67 Å and 2 Ti at a mean 3.12 Å"}, "guest_to_neighbours_A": {"Si": [2.49, 2.5, 2.51, 2.53, 2.58, 2.65, 2.67], "Ti": [2.82, 3.15]}, "largest_move_of_the_host_A": 0.18, "guest_Bader_charge_e": 0.06, "change_in_work_function_eV": 0.26, "segregation_energy_eV": 0.72}, "change_in_work_of_separation_eV_per_guest": {"r²SCAN": 0.63, "PBEsol": 0.64, "RPBE": 0.54}, "at_this_coverage": {"r²SCAN": {"J_m2": 0.14, "percent_of_the_clean_work": 4.5}}, "agreement": "The methods agree on the sign. In r²SCAN, PBEsol and RPBE it raises the work of this parting, which isn't the easiest. They span 0.10 eV, or 16% of the largest."}}, "structure": {"about": "The lowest form at the boundary, relaxed in r²SCAN, in Å, from the guest outwards. The boundary is normal to z.", "cell": [[6.264, 7.484, 0.0], [-3.506, 7.484, 0.0], [0.0, 0.0, 27.433]], "atoms": "W 0.00 0.00 0.00; Si 1.19 2.20 0.48; Si -2.43 -0.47 0.73; Si 2.44 -0.48 0.73; Si 1.33 1.23 -1.87; Si 1.05 -2.43 0.02; Si -1.13 1.04 -2.17; Si -1.23 2.37 0.05; Si 0.05 -1.46 -2.26; Si -1.18 0.99 2.28; Si -0.05 -1.58 2.34; Ti 1.25 0.55 2.84; Ti -2.40 -1.14 -1.74; Ti 2.48 -1.13 -1.75; Ti -1.35 -2.95 0.57; Si 2.40 -1.90 2.82; Si -3.54 1.24 -1.82; Si -1.18 -3.52 -1.93; Si 0.09 3.05 2.89; Si 1.32 -0.15 -3.99; Si -2.50 -1.90 2.81; Si 3.67 2.34 0.05; Si 0.21 3.97 -1.95; Si 3.69 0.98 2.27; Si 3.76 1.03 -2.14; Ti 0.02 4.55 0.55; Ti 0.15 2.32 -3.97; Ti -3.63 0.55 2.82; Ti 1.26 -3.97 -2.20; Ti -1.13 -0.54 -4.57; Ti 1.14 -4.05 2.22; Ti -1.20 -0.58 4.57; Ti 2.52 3.43 2.23; Ti 2.64 3.49 -2.19; Si 0.07 1.56 5.11; Si -3.57 -0.15 -3.99; Si -0.20 -5.33 0.53; Si 1.24 -0.97 5.17; Si -2.43 -2.67 -4.05; Si 2.46 -2.67 -4.06; Si -1.30 -4.44 2.90; Si 0.02 -3.03 -4.56; Si -2.28 1.94 -4.59; Si -0.03 -3.06 4.57; Si -2.38 1.89 4.61; Si 2.51 1.89 4.61; Si 2.44 5.06 0.01; Si 2.60 1.94 -4.59; Ti 3.68 -0.59 4.59; Ti 3.76 -0.54 -4.58; Si 0.14 0.81 -6.32; Si -3.64 -0.97 5.17; Si 1.33 5.90 2.33; Si 1.35 4.42 4.56; Si 1.40 4.46 -4.56; Si 1.43 6.03 -2.28; Ti -1.09 4.03 5.13; Ti -1.23 -5.16 -3.96; Ti 1.32 -1.67 -6.28; Ti -2.47 -3.45 5.13; Si -1.01 3.34 -6.25; Si -2.29 0.47 -6.82; Si -2.37 0.43 6.81; Si 2.52 0.43 6.81; Si -1.12 -2.07 -6.90; Si -1.20 -2.11 6.89; Si 2.59 0.47 -6.82; Ti -3.57 -1.67 -6.28; Ti 0.08 0.03 7.43; Ti 1.34 2.90 6.86; Ti 1.37 7.45 0.01; Ti 1.43 2.94 -6.85; Si -2.39 -4.14 -6.25; Si 1.24 -2.45 7.40; Si -1.31 -5.93 5.10; Si -1.10 2.51 7.47; Ti 0.05 -4.54 -6.84; Ti -0.04 -4.58 6.86; Si 0.16 -0.66 -8.54; Si -3.64 -2.45 7.40; Si 0.17 5.37 6.89; Si 0.26 5.42 -6.90; Ti -1.02 1.82 -8.58; Ti -4.81 0.03 7.43; Si -1.23 -6.67 -6.31; Si 1.33 -3.20 -8.61; Si -2.48 -4.97 7.47; Si 1.36 1.39 9.16; Si 1.42 1.43 -9.15; Ti -2.29 -1.05 -9.12; Ti -2.37 -1.10 9.12; Ti 2.51 -1.10 9.12; Ti 2.60 -1.05 -9.12; Ti 3.86 1.82 -8.57; Si -1.07 1.03 9.66; Si -1.11 -3.53 -9.10; Si 0.07 -1.49 9.72; Si -1.21 -3.58 9.13; Si -3.46 1.43 -9.15; Si -3.52 1.39 9.16; Si 0.27 3.95 -9.10; Si 0.17 3.90 9.13; Si 2.70 4.29 -8.61; Si 3.81 1.03 9.66; Ti 1.24 -3.96 9.75; Ti 2.62 3.53 9.75; Si -1.00 0.27 -10.88; Si 1.54 6.82 -8.54; Ti 0.15 -2.19 -10.88; Si -2.20 2.80 -10.82; Si 1.45 -0.06 -11.38; Si 2.69 2.80 -10.82; Si 1.45 6.00 9.72; Si 1.34 -0.19 11.43; Si 3.89 0.27 -10.88; Ti 0.25 2.41 -11.49; Ti 0.12 2.35 11.51; Si -3.43 -0.06 -11.38; Si -2.30 -2.62 -11.45; Si -3.55 -0.19 11.43; Si 2.58 -2.62 -11.45; Ti -1.09 -0.50 11.97; Si -2.37 -2.67 11.56; Si 2.52 -2.67 11.56; Si -2.34 1.87 11.78; Ti 1.53 5.30 -10.88; Si 2.55 1.87 11.78; Si 0.05 -2.87 11.89; Ti 3.80 -0.50 11.97; Ti -1.13 -5.07 -11.49; Ti -1.26 -5.13 11.51; Si 1.42 4.61 11.89; Si -1.05 -1.17 -12.99; Ti -2.13 1.31 -13.15; Ti 2.75 1.31 -13.15; Si 3.84 -1.17 -12.99; Si 0.21 -3.79 -13.19; Si 0.34 0.79 -13.71; Si 1.59 3.70 -13.19; Ti 1.41 -1.60 -13.70; Si -0.90 3.50 -13.67; Ti -3.47 -1.60 -13.70; Si -2.28 -3.99 -13.67; Si -1.03 -6.69 -13.71"}, "run_times": ["relaxations with the learned potential PET-MAD, which propose the guest's sites, 3 runs (96 to 144 atoms): 41 to 203 s each on 16 vCPUs (AMD EPYC, Intel Xeon).", "r²SCAN relaxation, 17 runs (96 to 144 atoms): 70 to 393 s each on 8 vCPUs (AMD EPYC, Intel Xeon).", "r²SCAN single point, with a search for lower electronic states, in the DFT code, 2 runs (96 atoms): 283 to 284 s each on 8 vCPUs (AMD EPYC).", "PBEsol stresses of the perfect crystal, for its lattice, in the DFT code (6 atoms): 76 s on 16 vCPUs (AMD EPYC).", "PBEsol single point, with a search for lower electronic states, in the DFT code, 2 runs (96 atoms): 220 to 390 s each on 8 vCPUs (AMD EPYC, Intel Xeon).", "RPBE stresses of the perfect crystal, for its lattice, in the DFT code (6 atoms): 59 s on 16 vCPUs (AMD EPYC).", "RPBE single point, with a search for lower electronic states, in the DFT code, 2 runs (96 atoms): 139 to 164 s each on 8 vCPUs (AMD EPYC, Intel Xeon).", "r²SCAN single point, with a search for lower electronic states, in the DFT code, 2 runs (144 atoms): 28 to 53 s each on one H200.", "r²SCAN single point, with a search for lower electronic states, in the DFT code, 10 runs (144 atoms): 224 to 1,174 s each on 16 vCPUs (AMD EPYC, Intel Xeon).", "PBEsol single point, with a search for lower electronic states, in the DFT code (144 atoms): 291 s on 16 vCPUs (Intel Xeon).", "PBEsol single point, with a search for lower electronic states, in the DFT code (144 atoms): 16 s on one H200.", "RPBE single point, with a search for lower electronic states, in the DFT code (144 atoms): 220 s on 16 vCPUs (Intel Xeon).", "RPBE single point, with a search for lower electronic states, in the DFT code, 2 runs (144 atoms): 17 to 21 s each on one H200.", "PBEsol single point, with a search for lower electronic states, in the DFT code, 3 runs (144 atoms): 25 to 28 s each on one H100.", "RPBE single point, with a search for lower electronic states, in the DFT code, 2 runs (144 atoms): 26 to 32 s each on one H100."]}